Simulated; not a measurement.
{"formula": "Ca2AgIrO6", "space_group": "P1", "property": "magnetic ground state among collinear orders", "method": {"name": "r²SCAN", "program": "dft", "known_error": "On insulators without a U in our tests, it told rightly whether a magnet has a net moment or is an antiferromagnet in 124 of 135, missed measured ordered moments by 0.4 μB on average, and gave an order to 9 of 22 that really have none. Its competing phases and elements may have used one too. Put on one zero, their energies agreed within 0.13 meV per atom in nine of ten, but about one magnetic run in fifty ended in another state."}, "notes": ["The moments are spins alone, and a site's is that within a sphere whose radius is about 0.4 of its atom's shortest bond. That holds only a third to three quarters of a 4d or 5d ion's spin.", "A label such as O6 counts that element's sites, in the structure's order.", "The values with spin–orbit coupling rest on a further run, with no atom moved and the spins started along c. All the others leave it out.", "The magnetic orders were compared without spin–orbit coupling, which is strong on Ir, and can change which is lowest."], "caution": "Some of these results are doubtful; see the notes after them.", "structure": {"cell": {"a": 5.47, "b": 5.546, "c": 5.719, "alpha": 61.97, "beta": 61.86, "gamma": 89.99}, "sites": [["Ag", "1a", 0, 0, 0], ["Ca", "1a", 0.2364, 0.6761, 0.5318], ["Ca", "1a", 0.7299, 0.19, 0.5286], ["Ir", "1a", 0.5153, 0.5344, 0.9658], ["O", "1a", 0.2011, 0.336, 0.3859], ["O", "1a", 0.3114, 0.8035, 0.8195], ["O", "1a", 0.3832, 0.3206, 0.8428], ["O", "1a", 0.6303, 0.8058, 0.0465], ["O", "1a", 0.7727, 0.3271, 0.0497], ["O", "1a", 0.8384, 0.7751, 0.5364]], "relaxed_in": "r²SCAN", "starting_structure": "a calculated one from the Alexandria database"}, "values": {"magnetic_order": "antiferromagnetic", "kind_of_order_is_decided_in_this_method": false, "net_moment_μB_per_formula_unit": 0.0, "site_moments_μB": {"Ag": [0.26, -0.26], "Ir": [0.93, -0.93], "O6": [0.16, -0.16], "O2": [0.05, -0.05], "O1": [0.28, -0.28], "O5": [0.12, -0.12], "O3": [0.09, -0.09]}, "with_spin_orbit": {"sizes_of_spin_moments_μB": {"Ag": 0.25, "Ir": 0.86, "O": {"from": 0.03, "to": 0.26}}}, "without_it_on_the_same_k_points": {"sizes_of_spin_moments_μB": {"Ag": 0.26, "Ir": 0.93, "O": {"from": 0.03, "to": 0.28}}}, "list_of_orders": [{"order": "parallel spins", "energy_meV_per_magnetic_atom": 0}, {"order": "the ground state's order (spins opposed in 2/3 of the Ir–Ir pairs at 5.65 Å and 2/3 at 5.73 Å)", "energy_meV_per_magnetic_atom": 22}, {"order": "spins opposed in 2/3 of the Ir–Ir pairs at 5.65 Å and 1/3 at 5.73 Å", "energy_meV_per_magnetic_atom": 43}, {"order": "spins opposed in none of the Ir–Ir pairs at 5.65 Å and all at 5.73 Å", "energy_meV_per_magnetic_atom": 61}]}, "ground_state": {"method": "r²SCAN", "program": "dft", "energy_above_hull_meV_per_atom": 57}, "notes_on_the_results": {"notes": ["By their coarse meshes of k-points, the list's energies can be several meV off.", "The crystal's relaxation began in space group R3 with 10 atoms in the primitive cell, and didn't keep that symmetry.", "The magnetic order is undecided, since the states that were compared may fill their orbitals differently. The values are for the one that ends lowest. Spins are parallel out to 5.55 Å, and opposed in all of the Ir–Ir pairs at 5.72 Å and in all at 5.75 Å. The spins form alternating (001) layers, 4.3 Å apart. The pairs that O bridges at over 140° are Ag–O–Ir at 3.97 Å (143 to 145°), all opposed; and Ag–O–Ir at 4.12 Å (146°) and 4.42 Å (149°), all parallel.", "This is the lowest state found from 14 collinear starts. The list's distances and energies, per Ir, are from rougher runs with fewer k-points, on the structure relaxed from parallel spins. With the two compared states relaxed and with the full k-points, this state lies 74 meV per Ir below parallel spins. The list leaves out further states, from +51 up.", "This order ends lower than in the list, after a relaxation that strains the crystal by up to 5.9% and shifts atoms by up to 0.12 Å.", "The starting structure's symmetry leaves electrons in a partly filled degenerate level, which this order's lower symmetry splits. Parallel spins weren't found with it split alike, so the difference between the two isn't a coupling of spins alone.", "Without a U, the gap in r²SCAN of a compound with moments on an open d shell can be several times too narrow."]}}